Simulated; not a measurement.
{"formula": "Rb2PtI6", "space_group": "Fm-3m", "property": "infrared spectrum", "method": {"name": "r²SCAN+rVV10, from the harmonic vibrations at Γ and the Born charges, with the response to a field in r²SCAN", "program": "dft", "known_error": "In our tests of r²SCAN on 200 measured infrared and Raman lines of 41 crystals, half of the frequencies were within 1.6% and nine in ten within 7%, soft ones worst, but no intensity was compared with a measurement."}, "notes": ["By symmetry, the optical modes are A1g + Eg + 2T2g, seen in Raman spectra alone; 3T1u, seen in infrared spectra alone; and T1g + T2u, seen in neither.", "Only a few kinds of bond are examined in naming a mode's motion, so it may also stretch others.", "The lines are at their harmonic, transverse frequencies, and a negative one is imaginary. Stability away from Γ wasn't calculated. Intensities are areas, averaged over directions and for a mole of the formula as it's written. A relative one has the largest as 100, and is null where symmetry forbids the line. Only the main shares of the kinetic energy are given.", "The values leave out spin–orbit coupling."], "caution": "Some of these results are doubtful; see the notes after them.", "structure": {"cell": {"a": 11.178}, "sites": [["Rb", "8c", 0.25, 0.25, 0.25], ["Pt", "4a", 0, 0, 0], ["I", "24e", 0.2403, 0, 0]], "relaxed_in": "r²SCAN+rVV10", "starting_structure": "a measured one from the Crystallography Open Database"}, "values": {"infrared_active_lines": 3, "strongest_line_cm-1": 50, "its_intensity_km_per_mol": 157, "total_intensity_km_per_mol": 244, "highest_polar_longitudinal_frequency_cm-1": 184, "lines": [{"frequency_cm-1": -16, "symmetry": "T1g", "relative_intensity": null, "raman_active": false, "kinetic_energy": "I 100%", "motion": "turns PtI₆ groups"}, {"frequency_cm-1": 46, "symmetry": "T2g", "relative_intensity": null, "raman_active": true, "kinetic_energy": "Rb 92%"}, {"frequency_cm-1": 50, "symmetry": "T1u", "relative_intensity": 100, "raman_active": false, "kinetic_energy": "Rb 82%"}, {"frequency_cm-1": 60, "symmetry": "T2u", "relative_intensity": null, "raman_active": false, "kinetic_energy": "I 100%", "motion": "bends PtI₆ groups"}, {"frequency_cm-1": 81, "symmetry": "T2g", "relative_intensity": null, "raman_active": true, "kinetic_energy": "I 92%", "motion": "bends PtI₆ groups"}, {"frequency_cm-1": 91, "symmetry": "T1u", "relative_intensity": 12, "raman_active": false, "kinetic_energy": "I 85%", "motion": "bends PtI₆ groups"}, {"frequency_cm-1": 131, "symmetry": "Eg", "relative_intensity": null, "raman_active": true, "kinetic_energy": "I 100%", "motion": "stretches Pt–I antisymmetrically"}, {"frequency_cm-1": 156, "symmetry": "A1g", "relative_intensity": null, "raman_active": true, "kinetic_energy": "I 100%", "motion": "stretches Pt–I symmetrically"}, {"frequency_cm-1": 182, "symmetry": "T1u", "relative_intensity": 43, "raman_active": false, "kinetic_energy": "Pt 64%, I 36%", "motion": "stretches Pt–I antisymmetrically"}]}, "ground_state": {"method": "r²SCAN+rVV10", "program": "dft", "energy_above_hull_meV_per_atom": 0, "magnetic_order": "none"}, "notes_on_the_results": {"notes": ["The Born charges, as means over directions and each element's atoms, are 1.29 for Rb, 0.48 for Pt and −0.51 for I. A line's dipole needn't follow from the mean Born charges, since their principal values run from −1.65 to 0.06 for I. A flat surface's strongest phonon polariton, at which the permittivity is −1, lies at 60 cm⁻¹.", "The lowest vibration at Γ, at 16i cm⁻¹, is too near zero to tell whether the crystal would distort.", "The remaining notes are on the crystal's structure and ground state.", "An estimate puts this formula's other structure higher. It rests on a stored DFT result in the DFT code's r²SCAN, shifted by a fit to the scale of the DFT code's r²SCAN+rVV10. Only the shift depends on a structure that a learned potential relaxed.", "In r²SCAN+rVV10, a gap as narrow as this crystal's is often half the real one, or less."]}, "run_times": {"this_property": ["r²SCAN+rVV10 finite-difference Γ-point phonons with their ground state (9 atoms, 5×5×5 k-mesh): 35 s on 16 vCPUs (AMD EPYC).", "r²SCAN DFPT permittivity and Born charges with their ground state (9 atoms, 5×5×5 k-mesh, 7×7×7 k-mesh for the density and further k-points of its own for the field's response): 81 s on 16 vCPUs (AMD EPYC).", "Together these used 31 vCPU-minutes."]}}